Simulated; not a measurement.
{"formula": "Ca2ScSbO6", "space_group": "C2/m", "property": "large polarons", "method": {"name": "r²SCAN, by Fröhlich's model and Feynman's solution of it, from the band masses, the Born charges and the vibrations at Γ", "program": "dft", "known_error": "In our tests on six simple semiconductors and halides, the electrons' coupling lay within 20% of the value that follows from measurements in five (listed by Devreese, arXiv:cond-mat/0004497) and was half of it in CuCl (whose measured phonon we took from memory), and holes, edges of d or f bands and compounds of Pb, Bi or Po weren't tested."}, "notes": ["Spin–orbit coupling is left out. Where an edge is made of the levels of Sb, other than s levels, it can change that carrier's mass severalfold, and the other values change with the mass.", "Masses are in electron masses, at the polar phonons' energy from each band edge, and α is the Fröhlich coupling. The model leaves out short-range forces, which can trap a carrier whatever its α.", "Here k is in the reciprocal vectors of the cell that is given.", "The remaining notes are on the crystal's structure and ground state.", "The gap in r²SCAN is typically 20 to 30% too narrow, by our tests."], "caution": "The crystal's structure or ground state is in some doubt; see the notes after the results.", "structure": {"cell": {"a": 9.606, "b": 5.604, "c": 5.577, "beta": 125.1}, "sites": [["Ca", "4i", 0.2486, 0, 0.7295], ["Sc", "2a", 0, 0, 0], ["Sb", "2d", 0, 0.5, 0.5], ["O", "4i", 0.2584, 0, 0.1559], ["O", "8j", 0.0569, 0.2547, 0.315]], "relaxed_in": "r²SCAN", "starting_structure": "a calculated one from the Alexandria database"}, "values": {"electron_frohlich_coupling": 2.53, "electron_polaron_binding_meV": 172, "electron_polaron_mass_m_e": 1.1, "hole_frohlich_coupling": 4.84, "hole_polaron_binding_meV": 345, "hole_polaron_mass_m_e": null, "mean_longitudinal_polar_phonon_meV": 66}, "ground_state": {"method": "r²SCAN", "program": "dft", "energy_above_hull_meV_per_atom": 23, "magnetic_order": "none"}, "notes_on_the_results": {"notes": ["ε∞ is 3.87 and ε₀ is 23.4, and 1/ε∞ − 1/ε₀, as a mean over directions, is 0.212. The longitudinal polar modes that screen most lie between 30 and 96 meV. One mean stands for them only roughly.", "Electrons, at the zone-boundary point k = (1, 0, 0): the conductivity mass is 0.65, and α uses ⟨√m⟩² = 0.65. Summed over the polar modes, α is 2.53, and with a mean phonon of 66 meV the length √(ħ/2mω) is 9.5 Å. The polaron is bound by 172 meV, and its mass is 1.1.", "Holes, at the zone-boundary point k = (1, 0, 0): the conductivity mass is 2.0, and α uses ⟨√m⟩² = 2.4. Summed over the polar modes, α is 4.84, and with a mean phonon of 66 meV the length √(ħ/2mω) is 4.9 Å. The polaron is bound by 345 meV, and its mass is 13. With the band's anisotropy, the coupling is taken to add to the polaron's mass as α = 5.93 would in a round band. By direction and band, the masses run from about 1.4 to 11 or more, so one mass stands for them only roughly. The polaron's mass counts as no value, since at so strong a coupling it rises steeply with any error in α, and the carrier may trap itself. Another valley at the zone-boundary point k = (1, 0, −0.5), 0.09 eV further from the gap, is left out.", "The remaining notes are on the crystal's structure and ground state.", "The crystal lies 23 meV per atom above another structure of this formula, one from the Materials Project in space group P2_1/c."]}, "run_times": {"this_property": ["r²SCAN DFPT Γ-point phonons, permittivity and Born charges with their ground state (10 atoms, 4×4×4 k-mesh, further k-points of its own for the field's response): 17 s on 16 vCPUs (Intel Xeon).", "r²SCAN single point with band energies, 4 runs (10 atoms, 4×4×4 k-mesh): from 12 s (bands at 105 k-points) to 19 s (bands at 79 k-points) on 4 vCPUs (Intel Xeon), summing to 59 s.", "Together these used 8.5 vCPU-minutes."]}}